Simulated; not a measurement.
{"formula": "SnO2", "space_group": "Pa-3", "property": "surface energy and band edges", "of": {"face": "(1 1 1)", "termination": "3 O, with Sn4O2 at 1.00 Å beneath it as cut"}, "method": {"name": "r²SCAN on a slab, with HSE06 for the band edges that are marked so", "program": "dft", "known_error": "In our tests on ten faces, ionisation energies were on average 0.4 eV off in HSE06 and 0.8 in r²SCAN, and up to 1.1 and 1.7 too low (MgO), and seven faces' affinities 0.3 and 0.4 eV off on average, and up to 0.9 and 1.2; the surface energy is untested."}, "notes": ["The band edges are the crystal's own, and leave out the face's states in the gap.", "The cut breaks 13.3 Sn–O (2.08 Å) bonds per nm², for the two new faces together.", "The slab is bare and stoichiometric. A learned potential (PET-OMat) chose its cut and starting positions, from which r²SCAN relaxed it, with its middle held. A reconstruction may have been missed.", "The values leave out spin–orbit coupling.", "The remaining notes are on the crystal's structure and ground state.", "The gap of an oxide of Zn, Cd, In or tetravalent Sn in r²SCAN is often half the real one."], "structure": {"cell": {"a": 5.101}, "sites": [["Sn", "4a", 0, 0, 0], ["O", "8c", 0.3397, 0.3397, 0.3397]], "relaxed_in": "r²SCAN", "starting_structure": "a calculated one from the Materials Project", "slab": {"atoms": 72, "thickness_A": 17.7, "surface_cell": {"a": 7.21, "b": 7.21, "gamma": 60.0}}}, "values": {"surface_energy_J_per_m2": 1.32, "ionisation_energy_eV": 8.41, "electron_affinity_eV": 6.82, "ionisation_energy_hse06_eV": 9.25, "electron_affinity_hse06_eV": 6.68, "gap_at_face_eV": 1.19, "filled_surface_states_above_valence_top_eV": 0.4, "tensile_surface_stress_averaged_over_directions_N_per_m": 3.5, "outer_atoms_move_out_from_slab_middle_A": {"O": 0.06}}, "measured": ["Measured on SnO2 (P42/mnm): electron affinity 4.8 eV.", "Measured on SnO2 (P42/mnm): electron affinity 4.3 eV.", "Measured on SnO2 (P42/mnm): ionisation energy 8.6 eV.", "Measured on SnO2 (rutile, P42/mnm): ionisation energy 8.5 eV.", "Measured on SnO2 (P42/mnm): ionisation energy 7.9 eV (valence band maximum relative to vacuum)."], "ground_state": {"method": "r²SCAN", "program": "dft", "energy_above_hull_meV_per_atom": 99, "magnetic_order": "none"}, "notes_on_the_results": {"notes": ["The remaining notes are on the crystal's structure and ground state.", "The crystal lies 99 meV per atom above another structure of this formula, one from the Materials Project in space group P4_2/mnm."]}, "run_times": {"this_property": ["The learned potential PET-OMat, first guess at the structure, which DFT may not use (12 atoms): 9 s on 4 vCPUs (Intel Xeon).", "The learned potential PET-OMat, screening and relaxations of candidate slabs, 3 runs (at most 128 atoms): from 55 s (1 face) to 3.9 min (9 faces) on 16 vCPUs, summing to 6.2 min.", "r²SCAN relaxation in a fixed cell (48 atoms, 9 k-points, cell with vacuum, 6 steps): 62 s on 4 vCPUs (Intel Xeon Platinum 8488C).", "r²SCAN relaxation in a fixed cell, 5 runs (cell with vacuum): from 12 s (24 atoms, 16 k-points, 5 steps) to 33 s (60 atoms, 12 k-points, 5 steps) on 16 vCPUs (AMD EPYC), summing to 1.8 min.", "r²SCAN single point, 11 runs: from 4 s (12 atoms, 81 k-points) to 38 s (36 atoms, 12 k-points, cell with vacuum) on 4 vCPUs (AMD EPYC), summing to 3.6 min.", "r²SCAN single point, 2 runs (cell with vacuum): 12 s (72 atoms, 9 k-points) and 40 s (60 atoms, 24 k-points) on 16 vCPUs (AMD EPYC).", "r²SCAN single point with band energies, 3 runs (cell with vacuum): from 15 s (72 atoms, 9 k-points, bands at 8 k-points) to 60 s (60 atoms, 24 k-points, bands at 22 k-points) on 16 vCPUs (AMD EPYC), summing to 1.8 min.", "r²SCAN single point with band energies, 2 runs (12 atoms, bands at 1 k-point): 5 s (5×5×5 k-mesh) and 5 s (54 k-points) on 4 vCPUs (AMD EPYC).", "HSE06 single point with band energies (12 atoms, 5×5×5 k-mesh, bands at 1 k-point): 12 s on 16 vCPUs (AMD EPYC).", "HSE06 single point, 3 runs (cell with vacuum): from 24 s (24 atoms, 9 k-points) to 72 s (36 atoms, 12 k-points) on 16 vCPUs (AMD EPYC), summing to 2.2 min.", "Together these used 3.8 vCPU-hours.", "These runs were for 3 cuts of its faces together."]}}